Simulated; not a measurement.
{"formula": "TaCo3", "space_group": "R-3m", "property": "surface energy and work function", "of": {"face": "(1 0 -1 1)", "terminations": ["2 Co, with 2 Co at 0.93 Å and Co at 1.12 Å beneath it as cut", "2 Co, with Co at 0.20 Å beneath it as cut"]}, "method": {"name": "r²SCAN on a slab", "program": "dft", "known_error": "In our r²SCAN tests on four faces of Fe and Ni, work functions were 0.25 to 1.0 eV too low, and Fe's mean surface energy matched measurement; other magnets' are untested."}, "notes": ["The slab was started in the crystal's magnetic order, and no other was tried at the face.", "The surface stress is rough: in our test on one face of a metal, it went from 0.8 to 1.9 N/m with the mesh and the thickness.", "The moments are sizes, for each element's outermost atoms, however deep those lie. Each is within a sphere whose radius is about 0.4 of its atom's shortest bond, so a change in that bond at the face changes the value by that alone.", "The cut breaks 36.5 Co–Co (2.43 to 2.56 Å) and 24.3 Ta–Co (2.56 to 2.62 Å) bonds per nm², for the two new faces together.", "The slab's two sides differ, so its energy and stress are their means, and any pair of numbers is in the order of the terminations.", "The slab is bare and stoichiometric. A learned potential (PET-OMat) chose its cut and starting positions, from which r²SCAN relaxed it, with its middle held. A reconstruction may have been missed, and no other thickness was tried.", "The values leave out spin–orbit coupling.", "The remaining notes are on the crystal's structure and ground state.", "r²SCAN puts the magnetic metals Cr, Fe and Co too low in energy beside many of their compounds, so one that has been made can seem unstable, most of all where that element is among its competing phases.", "r²SCAN can give a metal moments that are too large, or that the real one lacks, and can choose the wrong order."], "values": {"mean_surface_energy_J_per_m2": 2.71, "work_function_eV": [4.62, 4.48], "mean_tensile_surface_stress_averaged_over_directions_N_per_m": 1.9, "outer_atoms_move_out_from_slab_middle_A": [{"Co": -0.08}, {"Co": 0.03}], "moment_within_spheres_of_topmost_atoms_μB": [{"Co": 1.83}, {"Co": 1.57}], "their_moment_within_spheres_in_the_crystal_μB": [{"Co": 0.99}, {"Co": 0.79}]}, "structure": {"cell": {"a": 5.129, "c": 18.711}, "sites": [["Ta", "3a", 0, 0, 0], ["Ta", "6c", 0, 0, 0.218], ["Co", "9e", 0.5, 0, 0], ["Co", "18h", 0.1753, 0.8247, 0.1102]], "relaxed_in": "r²SCAN", "starting_structure": "a measured one from the Crystallography Open Database", "slab": {"atoms": 36, "thickness_A": 13.0, "surface_cell": {"a": 5.13, "b": 6.9, "gamma": 111.8}}}, "ground_state": {"method": "r²SCAN", "program": "dft", "energy_above_hull_meV_per_atom": 21, "magnetic_order": "ferromagnetic"}, "notes_on_the_results": {"notes": ["Another cut of this face gives 2.71 J/m²."]}, "run_times": {"this_property": ["The learned potential PET-OMat, first guess at the structure, which DFT may not use (12 atoms): 12 s on 4 vCPUs (AMD EPYC).", "The learned potential PET-OMat, screening and relaxations of candidate slabs, 3 runs (at most 96 atoms): from 53 s (1 face) to 2.2 min (12 faces) on 16 vCPUs (AMD EPYC), summing to 4.0 min.", "r²SCAN relaxation in a fixed cell, 4 runs (spin-polarised, cell with vacuum): from 25 s (24 atoms, 64 k-points, 4 steps) to 5.5 min (72 atoms, 24 k-points, 6 steps) on 16 vCPUs, summing to 15 min.", "r²SCAN single point, 8 runs (spin-polarised): from 20 s (12 atoms, 11×11×11 k-mesh) to 4.3 min (72 atoms, 55 k-points, cell with vacuum) on 16 vCPUs (AMD EPYC), summing to 17 min.", "Together these used 9.6 vCPU-hours.", "These runs were for 4 cuts of its faces together."]}}